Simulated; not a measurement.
{"about": "The threshold displacement energy is the least kinetic energy that one atom of a crystal has to be given for a defect to be left behind. It decides which ions and electrons damage the crystal in plasma etching, ion implantation and electron microscopy, and it depends strongly on the direction of the kick.", "case": "Ga, bonded to 4 Sb, in GaSb (zinc blende structure), kicked in one direction (random direction 2, along [−1 0.15 0.55], 46° from pointing at a bonded neighbour)", "series": ["Displacing Ga, bonded to 4 Sb, in GaSb (zinc blende structure), as the kick's direction (indexed in cubic axes) changes", "Displacing an atom A, bonded to 4 X, in crystals AX of the zinc blende structure, with the kick's direction fixed (random direction 2, along [−1 0.15 0.55], 46° from pointing at a bonded neighbour), as the crystal changes"], "method": "Born–Oppenheimer molecular dynamics in r²SCAN, in VASP (plane waves to 300 eV, the PAW files Ga, Sb, one mean-value k-point, no spin, and Gaussian smearing of 0.1 eV), in a cell of 144 atoms at the lattice constants of r²SCAN. One atom of the relaxed crystal is given the kick, and our own velocity Verlet integrator moves the atoms on VASP's forces. Friction on the half of the atoms that lie farthest from the kick stands in for the rest of the crystal. A trajectory ends once every atom is back on a site of its own element, though not necessarily its first one, or once the damage has stopped changing. What is left is then relaxed, and counts as damage if an atom is still out of place and the cell lies over 0.5 eV above the perfect one. The kick is raised in strides of 20%, or more while no atom gets far, and the first stride that leaves damage is halved. Where an atom first went over 1.8 bonds and came back, at under two thirds of the threshold, the kicks 9.5% on either side are tried too.", "limits": "The nuclei are classical and start at rest, with no thermal or zero-point motion, which would blur the threshold. The electrons stay in their lowest state without spin, so excited states and doping play no part. The cell as a whole is neutral, though a vacancy and an interstitial in it can take opposite charges. Damage counts as lasting if it's still there at the end, however small the barrier to its healing, so much of it may not survive at room temperature. A stronger kick doesn't always leave more damage, and a narrow window of damage can be missed between the kicks that were tried, or below them.", "tests_of_the_method": "The cell's size, the friction and the rules for ending a trajectory were tested without DFT, on 180 thresholds in eight classical models of Si, diamond, SiC, GaN, CdTe, quartz and MgO, against longer runs in cells of about 4,000 atoms with no friction, and with the damage relaxed in both. Of the thresholds for any damage, 60% were the same and 86% within 20%, but 8% differed by over a factor of 1.5, and those for a vacancy and an interstitial did about as well. In the same models a search in steps of 9.5% found a lower window of damage in a tenth of the cases, a median 30% lower. The PAW files' errors at short range are from two free atoms' energy in r²SCAN, in VASP at 400 eV, less that with all electrons, in PySCF. Of 24 relaxed vacancy–interstitial pairs that were drawn at random (in Al2O3, AlN, GaAs, Ge, MgO, Si3N4, SiC, SiGe, SiO2), and run for 0.5 ps at about 250 K, 24 lasted. ", "lab_check": "In tetrahedral semiconductors this method passed its check against measurements. It sets r²SCAN's least threshold for a vacancy and an interstitial, over 10 to 16 directions, against one study's least threshold for each atom, as measured by irradiation with electrons: Si in Si, 10.4 against 12.9 eV (−19%, Loferski and Rappaport, Phys. Rev. 111, 432 (1958)); Ge in Ge, 9.52 against 14.5 eV (−34%, Loferski and Rappaport, Phys. Rev. 111, 432 (1958)); C in diamond, 31.1 against 35 eV (−11%, Phys. Rev. B 14, 3690 (1976)); C in SiC (3C), 18 against 21 eV (−14%, Limoge, C. R. Physique 9, 370 (2008)); As in GaAs, 10.4 against 10 eV (+4%, Barry et al., IEEE Trans. Nucl. Sci. 37, 1726 (1990)); P in InP, 10.4 against 8 eV (+30%, Massarani and Bourgoin, Phys. Rev. B 34, 2470 (1986)); Ga in GaN, 23.7 against 19 eV (+25%, IEEE Trans. Nucl. Sci. (2002)). The median error is 19%, against a pass mark of 25%. Of the 13 pairs whose measured values differ by a factor of 1.5 or more, 11 are in the right order, against a mark of 80%, and the error in their log ratios is 32% of those ratios' size, against a mark of 50%. Our rule for an empty site was changed after InP's first results had been seen. That is 7 of the 14 atoms that were planned, and the rest were left out for their cost and their little use in chips. Indium in InP wasn't among them, as its two measurements disagree (3 to 4 eV, and 6.7), but our 10.4 eV is at least 55% over both, and with 6.7 the pairs' order would just miss its mark. Our damage may be among any element and has to last only a picosecond or less, whereas a measurement is put down to one element, and sees only defects that last far longer.", "crystal_in_r²SCAN": {"name": "GaSb (zinc blende structure)", "axes_in_which_directions_are_indexed_Å": {"a": [6.133, 0.0, 0.0], "b": [0.0, 6.133, 0.0], "c": [0.0, 0.0, 6.133]}, "volume_per_atom_Å³": 28.84, "masses_Da": {"Ga": 69.72, "Sb": 121.76}, "shortest_distance_between_the_supercell's_images_Å": 17.9, "the_struck_atom's_bonds_Å": {"Sb": [2.66, 2.66, 2.66, 2.66]}, "the_struck_atom's_Bader_charge": 0.31, "mean_Bader_charges": {"Ga": 0.31, "Sb": -0.31}}, "direction": {"name": "random direction 2, along [−1 0.15 0.55], 46° from pointing at a bonded neighbour", "unit_vector": [-0.869, 0.134, 0.476], "atoms_near_its_line": [{"element": "Sb", "ahead_Å": 0.81, "aside_Å": 2.53}, {"element": "Sb", "ahead_Å": 1.86, "aside_Å": 1.9}, {"element": "Ga", "ahead_Å": 4.12, "aside_Å": 1.34}, {"element": "Sb", "ahead_Å": 4.93, "aside_Å": 1.23}]}, "threshold_displacement_energy_in_r²SCAN": {"for_any_lasting_damage": {"eV": 23.7, "between_eV": [22.6, 24.8]}, "for_a_vacancy_and_an_interstitial": {"eV": 26.0, "between_eV": [24.8, 27.1]}, "about": "Each is the middle of the two kicks that it lies between. The second needs an empty site: one that is left over when as many sites as possible are each given an atom of their own, within 0.8 of their shortest bond, or 0.65 for an atom of another element that has a nearer site. The second is usually sought up to three times the first, or 153 eV. The first also counts switched bonds and swapped atoms, if they cost over 0.5 eV. Either counts damage among any of the crystal's elements, and not only the struck one."}, "kicks_tried_in_r²SCAN": [{"kick_eV": 6.91, "outcome": "no damage: the crystal healed", "farthest_move_of_the_struck_atom_Å": 3.22, "most_kinetic_energy_of_another_atom_eV": 1.3, "fs": 527, "steps": 92, "drift_in_energy_as_percent_of_the_kick": -0.1}, {"kick_eV": 8.29, "outcome": "no damage: the crystal healed", "farthest_move_of_the_struck_atom_Å": 3.46, "most_kinetic_energy_of_another_atom_eV": 1.2, "fs": 704, "steps": 121, "drift_in_energy_as_percent_of_the_kick": -0.2}, {"kick_eV": 9.95, "outcome": "no damage: the crystal healed", "farthest_move_of_the_struck_atom_Å": 3.61, "most_kinetic_energy_of_another_atom_eV": 1.6, "fs": 816, "steps": 143, "drift_in_energy_as_percent_of_the_kick": -0.3}, {"kick_eV": 11.9, "outcome": "no damage: the crystal healed", "farthest_move_of_the_struck_atom_Å": 3.71, "most_kinetic_energy_of_another_atom_eV": 2.0, "fs": 530, "steps": 100, "drift_in_energy_as_percent_of_the_kick": -0.2}, {"kick_eV": 14.3, "outcome": "no damage: the crystal healed", "farthest_move_of_the_struck_atom_Å": 3.77, "most_kinetic_energy_of_another_atom_eV": 3.5, "fs": 806, "steps": 139, "drift_in_energy_as_percent_of_the_kick": -0.6}, {"kick_eV": 17.2, "outcome": "no damage: the crystal healed", "farthest_move_of_the_struck_atom_Å": 3.79, "most_kinetic_energy_of_another_atom_eV": 5.5, "fs": 755, "steps": 137, "drift_in_energy_as_percent_of_the_kick": -0.6}, {"kick_eV": 20.6, "outcome": "no damage: the crystal healed", "farthest_move_of_the_struck_atom_Å": 3.8, "most_kinetic_energy_of_another_atom_eV": 8.1, "fs": 942, "steps": 175, "drift_in_energy_as_percent_of_the_kick": -0.6}, {"kick_eV": 22.6, "outcome": "no damage: the crystal healed", "farthest_move_of_the_struck_atom_Å": 3.8, "most_kinetic_energy_of_another_atom_eV": 9.6, "fs": 1057, "steps": 191, "drift_in_energy_as_percent_of_the_kick": -0.6}, {"kick_eV": 24.8, "outcome": "damage with no empty site (atoms on another element's site: 1 Ga and 1 Sb)", "farthest_move_of_the_struck_atom_Å": 3.8, "most_kinetic_energy_of_another_atom_eV": 11.4, "stored_energy_eV": 1.4, "fs": 2324, "steps": 361, "drift_in_energy_as_percent_of_the_kick": -1.1}, {"kick_eV": 27.1, "outcome": "damage (empty sites: 1 Sb; atoms between sites or sharing one: 2 Sb)", "farthest_move_of_the_struck_atom_Å": 3.8, "most_kinetic_energy_of_another_atom_eV": 13.2, "stored_energy_eV": 6.65, "fs": 1370, "steps": 236, "drift_in_energy_as_percent_of_the_kick": -0.8}, {"kick_eV": 29.7, "outcome": "damage (empty sites: 1 Ga; atoms between sites or sharing one: 1 Ga and 1 Sb; atoms on another element's site: 1 Ga)", "farthest_move_of_the_struck_atom_Å": 3.8, "most_kinetic_energy_of_another_atom_eV": 15.3, "stored_energy_eV": 6.21, "fs": 1621, "steps": 271, "drift_in_energy_as_percent_of_the_kick": -0.8}], "course_of_the_weakest_damaging_kick_in_r²SCAN": {"kick_eV": 24.8, "columns": ["fs", "the struck atom's distance from its site, Å", "its kinetic energy, eV", "the cell's potential energy, eV"], "rows": [[5.39, 0.44, 24.1, 0.7], [8.16, 0.67, 23.28, 1.51], [12.41, 1.0, 21.7, 3.02], [18.32, 1.45, 19.9, 4.48], [25.96, 2.0, 19.37, 4.33], [38.46, 2.88, 16.77, 6.5], [59.18, 3.69, 2.55, 10.42], [86.93, 3.69, 3.02, 9.18], [131.98, 3.8, 0.41, 14.34], [193.94, 3.53, 0.28, 17.63], [291.44, 2.88, 0.18, 17.57], [433.94, 1.81, 0.57, 14.66], [653.06, 0.41, 0.22, 13.24], [976.9, 0.5, 0.04, 11.9], [1464.4, 0.48, 0.02, 9.01], [2196.99, 0.07, 0.02, 5.02]], "highest_potential_energy": {"eV": 19.21, "as_percent_of_the_kick": 77, "fs": 246.4, "the_struck_atom's_distance_from_its_site_Å": 3.12}, "most_kinetic_energy_of_another_atom": {"element": "Sb", "eV": 11.37, "fs": 67.5}, "closest_approaches_Å": {"Ga–Ga": 2.12, "Ga–Sb": 1.74, "Sb–Sb": 2.47}, "error_of_the_PAW_files_for_two_free_atoms_that_close_as_percent_of_the_kick": {"Ga–Ga": 0.0, "Ga–Sb": -2.3}}, "what_it_leaves_in_r²SCAN": {"kick_eV": 24.8, "the_struck_atom_ends": "on its own site, 0.0 Å from its start", "empty_sites": [], "atoms_out_of_place": 2, "those_atoms": [{"atom": "another Ga (number 40)", "moved_Å": 2.93, "nearest_site": "Sb", "from_that_site_Å": 0.27, "neighbours_Å": [["Ga", 2.43], ["Ga", 2.43], ["Ga", 2.43], ["Sb", 2.72]]}, {"atom": "another Sb (number 19)", "moved_Å": 2.45, "nearest_site": "Ga", "from_that_site_Å": 0.21, "neighbours_Å": [["Ga", 2.72], ["Sb", 2.85], ["Sb", 2.85], ["Sb", 2.86]]}], "atoms_that_took_a_like_atom's_site": 0, "stored_energy_eV": 1.4, "stored_as_percent_of_the_kick": 6}, "what_the_weakest_kick_that_empties_a_site_leaves_in_r²SCAN": {"kick_eV": 27.1, "the_struck_atom_ends": "on its own site, 0.1 Å from its start", "empty_sites": [{"element": "Sb", "from_the_struck_atom's_site_Å": 5.09}], "atoms_out_of_place": 2, "those_atoms": [{"atom": "another Sb (number 19)", "moved_Å": 5.21, "nearest_site": "Sb", "from_that_site_Å": 1.63, "from_the_nearest_empty_site_or_its_periodic_image_Å": 5.21, "shares_that_site_with_number": 39, "neighbours_Å": [["Ga", 2.63], ["Sb", 2.74], ["Ga", 3.0], ["Ga", 3.0], ["Sb", 3.29], ["Sb", 3.29], ["Sb", 3.33]]}, {"atom": "another Sb (number 39)", "moved_Å": 1.45, "nearest_site": "Sb", "from_that_site_Å": 1.45, "from_the_nearest_empty_site_or_its_periodic_image_Å": 7.1, "shares_that_site_with_number": 19, "neighbours_Å": [["Ga", 2.61], ["Sb", 2.74], ["Ga", 2.89], ["Ga", 2.96], ["Sb", 3.35], ["Sb", 3.43]]}], "atoms_that_took_a_like_atom's_site": 0, "stored_energy_eV": 6.65, "stored_as_percent_of_the_kick": 25}, "energies_by_method": {"about": "Single points in VASP, without spin, on the r²SCAN structures from the kick of 24.8 eV, each less the perfect cell's energy in the same method. They show how far the methods agree on the energies behind the threshold, and aren't thresholds themselves.", "potential_energy_of_its_highest_frame": {"r²SCAN": {"eV": 19.21}, "PBEsol": {"eV": 16.25, "percent_over_r²SCAN": -15.4}, "RPBE": {"eV": 17.42, "percent_over_r²SCAN": -9.3}, "HSE06": {"eV": 19.4, "percent_over_r²SCAN": 1.0}, "with_other_settings": {"r²SCAN on four k-points": {"eV": 19.03, "percent_over_r²SCAN": -0.9}}, "the_methods_agree_on_its_sign": true}, "energy_stored_in_the_relaxed_damage": {"r²SCAN": {"eV": 1.4}, "PBEsol": {"eV": 1.22, "percent_over_r²SCAN": -13.0}, "RPBE": {"eV": 1.26, "percent_over_r²SCAN": -10.4}, "HSE06": {"eV": 1.55, "percent_over_r²SCAN": 10.6}, "with_other_settings": {"r²SCAN on four k-points": {"eV": 1.42, "percent_over_r²SCAN": 0.8}}, "the_methods_agree_on_its_sign": true}, "spin": "In r²SCAN, a start from parallel moments on the atoms around the damage finds no lower state with spin."}, "projectiles_from_r²SCAN's_threshold_for_any_damage": {"about": "The least energy with which each could hand a free atom of this element 23.7 eV, in one head-on collision. These aren't a real ion's thresholds: it loses energy on its way in and pushes on several atoms at once, but in a compound can hand on more by way of another element's atom.", "ions_eV": {"H": 422.0, "He": 115.0, "B": 51.0, "F": 35.2, "Ar": 25.6, "As": 23.7, "Xe": 26.2}, "electron_keV": 504.0}, "doubts": ["Some of these results are doubtful; see the notes after them."], "structures": {"about": "Lengths are in Å, positions are Cartesian, and atoms are counted from 0.", "primitive_cell": {"symbols": ["Ga", "Sb"], "cell": [[0.0, 3.0667, 3.0667], [3.0667, 0.0, 3.0667], [3.0667, 3.0667, 0.0]], "positions": [[3.0667, 0.0, 3.0667], [1.5333, 1.5333, 1.5333]]}, "struck_atom_of_the_primitive_cell": 0, "supercell_in_primitive_vectors": [[-5, 2, 2], [-2, 5, -1], [2, 1, -5]], "struck_atom_of_the_supercell": {"number": 0, "starts_at": [18.4, -12.267, 0.0]}, "supercell_after_the_kick_of_24.8_eV": {"symbols": ["Ga", "Sb", "Ga", "Sb", "Ga", "Sb", "Ga", "Sb", "Ga", "Sb", "Ga", "Sb", "Ga", "Sb", "Ga", "Sb", "Ga", "Sb", "Ga", "Sb", "Ga", "Sb", "Ga", "Sb", "Ga", "Sb", "Ga", "Sb", "Ga", "Sb", "Ga", "Sb", "Ga", "Sb", "Ga", "Sb", "Ga", "Sb", "Ga", "Sb", "Ga", "Sb", "Ga", "Sb", "Ga", "Sb", "Ga", "Sb", "Ga", "Sb", "Ga", "Sb", "Ga", "Sb", "Ga", "Sb", "Ga", "Sb", "Ga", "Sb", "Ga", "Sb", "Ga", "Sb", "Ga", "Sb", "Ga", "Sb", "Ga", "Sb", "Ga", "Sb", "Ga", "Sb", "Ga", "Sb", "Ga", "Sb", "Ga", "Sb", "Ga", "Sb", "Ga", "Sb", "Ga", "Sb", "Ga", "Sb", "Ga", "Sb", "Ga", "Sb", "Ga", "Sb", "Ga", "Sb", "Ga", "Sb", "Ga", "Sb", "Ga", "Sb", "Ga", "Sb", "Ga", "Sb", "Ga", "Sb", "Ga", "Sb", "Ga", "Sb", "Ga", "Sb", "Ga", "Sb", "Ga", "Sb", "Ga", "Sb", "Ga", "Sb", "Ga", "Sb", "Ga", "Sb", "Ga", "Sb", "Ga", "Sb", "Ga", "Sb", "Ga", "Sb", "Ga", "Sb", "Ga", "Sb", "Ga", "Sb", "Ga", "Sb", "Ga", "Sb"], "cell": [[12.2667, -9.2, -9.2], [12.2667, -9.2, 9.2], [-12.2667, -9.2, 9.2]], "positions": [[18.37, -12.26, 0.0], [16.85, -10.71, -1.51], [18.4, -15.33, 3.06], [16.85, -13.78, 1.56], [18.39, -18.4, 6.12], [16.87, -16.86, 4.6], [21.47, -15.33, 6.13], [19.93, -13.8, 4.6], [18.4, -21.47, 9.19], [16.86, -19.93, 7.66], [12.26, -9.2, -3.06], [10.73, -7.67, -4.6], [12.34, -12.17, 0.09], [10.75, -10.77, -1.53], [15.23, -9.28, 0.09], [13.82, -7.69, -1.53], [12.27, -15.32, 3.07], [10.76, -13.8, 1.5], [15.24, -12.17, 2.98], [12.39, -9.31, 2.94], [12.26, -18.4, 6.13], [10.74, -16.87, 4.59], [15.33, -15.34, 6.13], [13.84, -13.8, 4.57], [18.4, -12.26, 6.12], [16.87, -10.76, 4.57], [12.26, -21.46, 9.2], [10.73, -19.93, 7.67], [15.33, -18.4, 9.2], [13.8, -16.87, 7.67], [18.39, -15.33, 9.2], [16.87, -13.8, 7.66], [12.27, -24.54, 12.27], [10.74, -23.0, 10.73], [9.19, -9.24, -0.05], [7.66, -7.66, -1.54], [6.13, -15.35, 3.07], [4.61, -13.8, 1.53], [9.19, -12.31, 3.02], [7.66, -10.74, 1.53], [13.95, -10.89, 1.37], [10.66, -7.58, 1.46], [6.13, -18.41, 6.14], [4.6, -16.87, 4.61], [9.2, -15.35, 6.14], [7.67, -13.81, 4.6], [12.31, -12.32, 6.13], [10.66, -10.79, 4.67], [15.38, -9.25, 6.14], [13.86, -7.59, 4.67], [9.2, -18.4, 9.2], [7.66, -16.87, 7.67], [12.27, -15.34, 9.2], [10.73, -13.8, 7.67], [15.34, -12.27, 9.2], [13.8, -10.74, 7.67], [9.2, -21.46, 12.26], [7.66, -19.94, 10.73], [12.27, -18.4, 12.27], [10.73, -16.87, 10.73], [3.07, -12.27, 3.06], [1.54, -10.73, 1.54], [6.12, -9.21, 3.06], [4.6, -7.67, 1.53], [9.17, -6.1, 3.11], [7.66, -4.59, 1.52], [3.06, -15.34, 6.14], [1.54, -13.8, 4.6], [6.13, -12.27, 6.13], [4.6, -10.74, 4.6], [9.16, -9.16, 6.16], [7.64, -7.66, 4.6], [6.14, -15.33, 9.21], [4.61, -13.81, 7.66], [9.21, -12.26, 9.2], [7.66, -10.74, 7.67], [12.28, -9.21, 9.21], [10.73, -7.67, 7.69], [6.13, -18.39, 12.26], [4.6, -16.9, 10.69], [9.21, -15.33, 12.27], [7.68, -13.8, 10.73], [12.28, -12.27, 12.28], [10.74, -10.74, 10.74], [9.2, -18.4, 15.34], [7.67, -16.87, 13.79], [3.08, -6.13, 3.07], [1.54, -4.6, 1.53], [6.13, -3.06, 3.07], [4.6, -1.53, 1.53], [0.0, -12.26, 6.12], [-1.54, -10.73, 4.6], [3.07, -9.2, 6.13], [1.54, -7.66, 4.6], [6.12, -6.12, 6.15], [4.6, -4.59, 4.61], [0.05, -15.31, 9.15], [-1.54, -13.79, 7.66], [3.08, -12.26, 9.19], [1.53, -10.73, 7.66], [6.13, -9.19, 9.2], [4.59, -7.66, 7.67], [9.19, -6.12, 9.21], [7.66, -4.59, 7.68], [3.12, -15.33, 12.22], [1.54, -13.8, 10.73], [6.14, -12.27, 12.26], [4.61, -10.74, 10.73], [9.2, -9.2, 12.27], [7.67, -7.67, 10.74], [6.14, -15.34, 15.33], [4.61, -13.8, 13.8], [9.2, -12.27, 15.33], [7.67, -10.74, 13.8], [6.13, -18.41, 18.4], [4.6, -16.87, 16.87], [3.06, -0.01, 3.08], [1.54, 1.53, 1.54], [0.01, -6.13, 6.15], [-1.52, -4.6, 4.61], [3.07, -3.06, 6.16], [1.53, -1.54, 4.62], [-3.06, -12.25, 9.2], [-4.6, -10.73, 7.66], [0.01, -9.19, 9.2], [-1.54, -7.67, 7.67], [3.07, -6.1, 9.2], [1.51, -4.58, 7.68], [0.01, -12.26, 12.26], [-1.52, -10.73, 10.73], [3.07, -9.19, 12.26], [1.54, -7.66, 10.73], [-0.04, -15.3, 15.37], [-1.53, -13.77, 13.8], [3.07, -12.27, 15.33], [1.54, -10.73, 13.8], [3.07, -15.34, 18.41], [1.54, -13.79, 16.87], [-3.06, -6.14, 9.21], [-4.59, -4.61, 7.67], [-3.06, -9.2, 12.27], [-4.6, -7.67, 10.73], [-3.08, -12.26, 15.34], [-4.6, -10.73, 13.8]]}}, "notes_on_the_results": {"doubts": ["At 24.8 eV the atoms were still rearranging when the time ran out."]}, "run_times": ["r²SCAN relaxation of the crystal's own cell in VASP (2 atoms): 38 s on 16 vCPUs (AMD EPYC).", "r²SCAN relaxation in VASP (144 atoms): 487 s on 32 vCPUs (AMD EPYC).", "a leg of a r²SCAN trajectory in VASP, 26 runs (144 atoms): 500 to 3,681 s each on 32 vCPUs (AMD EPYC, Intel Xeon).", "r²SCAN relaxation after a trajectory, in VASP, 3 runs (144 atoms): 427 to 837 s each on 32 vCPUs (Intel Xeon).", "single points in VASP (r²SCAN, PBEsol, RPBE), 3 runs (144 atoms): 171 to 214 s each on 32 vCPUs (AMD EPYC, Intel Xeon).", "single point in VASP (r²SCAN), 4 runs (144 atoms): 251 to 403 s each on 32 vCPUs (AMD EPYC, Intel Xeon).", "single points in VASP (r²SCAN, HSE06), 3 runs (144 atoms): 1,707 to 1,978 s each on 32 vCPUs (Intel Xeon).", "r²SCAN single point in VASP, with Bader's charges by critic2 (144 atoms): 167 s on 32 vCPUs (Intel Xeon)."]}